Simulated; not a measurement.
{"property": "core-level binding energies and their shifts (XPS)", "surface": "bare Ta(110)", "species": "aniline (aniline), adsorbed whole. 5 of its C are each bonded to 2 Ta of the surface; its N is bonded to 1 Ta of the surface; 1 of its C is bonded to 1 Ta of the surface; 2 of its H are each bonded to 1 Ta of the surface.", "structure_from": "r²SCAN+rVV10 in our DFT code relaxed it, after a search with a learned potential. It's the lowest structure found in which the adsorbate stays whole, and its reactions, which may lead lower, weren't searched for. In that functional it lies at -3.91 eV from the clean slab and the free adsorbate.", "series": ["Core levels after adsorption of aniline on the close-packed faces of bare metals, changing the metal"], "slab": "The slab was cut from the bulk crystal, with 4 atomic layers. The lowest 2 are held at the bulk's places. Here its cell has 64 Ta, N, 6 C and 7 H in all, on 1.23 nm², which makes 0.81 of the added species per nm².", "definition": "A binding energy is the energy that takes one electron out of that atom's core shell, with the other electrons relaxed and the nuclei held, as in the main line of an X-ray photoelectron spectrum (XPS). It counts from the Fermi level. For a shift from a gas, the clean face's work function is added. A shift is this line less the other, so that a positive one is a higher binding energy. Its initial-state part is the change in the depth of the shell's Kohn–Sham level without a hole, and its final-state part is the rest, which is negative where the hole is better screened. Satellites, multiplets and vibrations are left out.", "method": "Plane-wave PAW DFT in VASP 6.6.1, in r²SCAN, RPBE and PBEsol, all on that one structure, with a cutoff of 450 eV, real-space projectors, Gaussian smearing of 0.15 eV, a shifted 3×3 mesh, and the Coulomb kernel cut off across the vacuum. The PAW files are Ta_pv, N_GW, C and H. Each energy is the difference of two self-consistent total energies, with and without the hole (ΔSCF). The hole is spherical and has no spin, and the rest of the core is frozen. The runs have no spin. The electron goes to the Fermi level. Our own classical correction, for a charge and its mirror image with the calculated dipole, takes out the repulsion of the hole's periodic images. Charges are Bader's, from critic2, and count the hole's own. They're only a rough guide to a shift, since a hole makes its atom's basin swell, and the border between two atoms of one element moves easily. So a species' gain of Bader electrons overstates what the hole draws from the slab, most of all where its atom is bonded to the surface. A bond here is a distance within about 0.4 Å of the sum of two covalent radii.", "scale": "The calculation gives only differences, so each functional is made to match one measured line of each element, which no shift depends on: N 1s at 405.52 eV in NH3 gas (as given by Jana and Herbert, 2023); C 1s at 290.84 eV in CH4 gas (as given by Wang and Chong, 2025); Ta 4f7/2 at 21.6 eV from the Fermi level in tantalum (as given by the X-Ray Data Booklet).", "known_errors": "Our lab check was on faces of metals, clean and with atoms or small molecules. r²SCAN missed 19 measured shifts of the substrate's own top atoms by 0.07 eV on average, or 20% of their mean size (RPBE by 0.06 eV and PBEsol by 0.06 eV), and by 0.1 at most, and had the right sign in 15 of the 15 of 0.2 eV or more. It missed 34 binding energies by 0.20 eV on average, or 0.05% (RPBE by 0.26 eV and PBEsol by 0.27 eV), and by 0.7 at most. In a change of those from one species or surface to another it missed by 0.29 eV, or 23% of the changes' mean size. That met our own marks. It had no case like this one, with such a species on this sort of substrate, so these values' errors may be larger. On the molecules by which we chose the PAW files, r²SCAN's shifts differed on average from those of all-electron PySCF, whose whole core relaxes, by 0.04 eV for N (1%; 8 molecules; 0.02 eV in the final-state part alone), 0.05 eV for C (1%; 10 molecules; 0.03 eV in the final-state part alone) and 0.19 eV for Ta (6%; 3 molecules; 0.07 eV in the final-state part alone). In tests on Al, Cu or Ru, a line moved by 0.02 eV on average and 0.07 at most with the holes twice as far apart, at the same coverage (6 holes, in PBEsol); by 0.01 eV on average and 0.02 at most with a finer k-mesh (6 holes, in PBEsol); by 0.04 eV on average and 0.14 at most with a cutoff of 600 eV and exact projectors (6 holes, in r²SCAN). At the top of a tall species the holes' distance moved one by 0.11 eV. No thicker slab of a metal was tested. No shift of a surface species from a free molecule was checked against measurements, and such a one also has the error of the face's vacuum level. The lines are for this coverage, and include the field of the species in the other cells. In three PBEsol tests outside metals, a quarter of the coverage moved a line by 0.14 to 0.37 eV, or 14 to 27% of the species' change to the vacuum level. A line also depends on its structure: bonds 0.02 Å shorter moved one molecule's Hf 4f by 0.22 eV.", "substrate": {"about": "Its own lines are of a hole in a supercell of 64 atoms of the bulk crystal, at the slab's calculated lattice. The scales' crystals have lattices of their own, so even a pure metal's line can differ a little from the one that sets its scale.", "binding_energy_eV": {"Ta 4f7/2": {"r²SCAN": 21.57, "RPBE": 21.57, "PBEsol": 21.57}}, "clean_face's_work_function_eV": {"r²SCAN": 4.89, "RPBE": 4.66, "PBEsol": 4.88}, "work_function_with_the_species_in_r²SCAN_eV": 3.63}, "lines": [{"line": "N 1s", "atom": "N1", "which_is": "N in aniline, bonded to 2 H and C, and to Ta of the surface", "atoms_like_it_with_itself": 1, "bond_lengths_ang": {"H": [1.02, 1.02], "C": [1.43], "surface Ta": [2.31]}, "height_over_the_clean_face's_outermost_heavy_atom_ang": 2.4, "binding_energy_eV": {"r²SCAN": 400.8, "RPBE": 400.74, "PBEsol": 400.78}, "shifts": [{"from": "free aniline's N bonded to 2 H and C", "eV": {"r²SCAN": 0.41, "RPBE": 0.2, "PBEsol": 0.35}, "initial-state_part_in_r²SCAN_eV": 3.07, "final-state_part_in_r²SCAN_eV": -2.66}], "in_r²SCAN": {"bader_charge_without_and_with_the_hole_e": [-1.33, -1.35], "species'_gain_of_bader_electrons_with_the_hole": 0.67, "correction_for_the_hole's_images_already_included_eV": 0.0}}, {"line": "C 1s", "atom": "C2", "which_is": "C in aniline, bonded to H and 2 C, and to 2 Ta of the surface", "atoms_like_it_with_itself": 5, "bond_lengths_ang": {"H": [1.1], "C": [1.42, 1.45], "surface Ta": [2.35, 2.62]}, "height_over_the_clean_face's_outermost_heavy_atom_ang": 2.1, "binding_energy_eV": {"r²SCAN": 285.18, "RPBE": 285.15, "PBEsol": 285.25}, "shifts": [{"from": "free aniline's C bonded to H and 2 C (the one at 289.86 eV in r²SCAN, 1.39 and 1.40 Å from its heavy neighbours)", "eV": {"r²SCAN": 0.2, "RPBE": 0.03, "PBEsol": 0.17}, "initial-state_part_in_r²SCAN_eV": 2.98, "final-state_part_in_r²SCAN_eV": -2.78}], "in_r²SCAN": {"bader_charge_without_and_with_the_hole_e": [-0.25, -1.32], "species'_gain_of_bader_electrons_with_the_hole": 0.79, "range_of_the_like_atoms'_initial-state_shifts_from_this_one_eV": [-0.06, 0.11], "correction_for_the_hole's_images_already_included_eV": 0.0}}, {"line": "C 1s", "atom": "C3", "which_is": "C in aniline, bonded to 2 C and N, and to Ta of the surface", "atoms_like_it_with_itself": 1, "bond_lengths_ang": {"C": [1.42, 1.42], "N": [1.43], "surface Ta": [2.49]}, "height_over_the_clean_face's_outermost_heavy_atom_ang": 2.3, "binding_energy_eV": {"r²SCAN": 286.09, "RPBE": 285.99, "PBEsol": 286.12}, "shifts": [{"from": "free aniline's C bonded to N and 2 C", "eV": {"r²SCAN": -0.35, "RPBE": -0.54, "PBEsol": -0.4}, "initial-state_part_in_r²SCAN_eV": 2.94, "final-state_part_in_r²SCAN_eV": -3.29}], "in_r²SCAN": {"bader_charge_without_and_with_the_hole_e": [0.17, -0.9], "species'_gain_of_bader_electrons_with_the_hole": 0.89, "correction_for_the_hole's_images_already_included_eV": 0.0}}, {"line": "Ta 4f7/2", "atom": "Ta4", "which_is": "surface Ta bonded to 10 Ta, and to 6 C of the species", "atoms_like_it_with_itself": 1, "bond_lengths_ang": {"Ta": "2.93 to 3.44", "species C": [2.32, 2.32, 2.35, 2.35, 2.39, 2.49]}, "height_over_the_clean_face's_outermost_heavy_atom_ang": 0.2, "binding_energy_eV": {"r²SCAN": 22.72, "RPBE": 22.66, "PBEsol": 22.65}, "shifts": [{"from": "the substrate's own line", "eV": {"r²SCAN": 1.15, "RPBE": 1.1, "PBEsol": 1.08}, "initial-state_part_in_r²SCAN_eV": 1.06, "final-state_part_in_r²SCAN_eV": 0.09}], "in_r²SCAN": {"bader_charge_without_and_with_the_hole_e": [0.53, -0.15], "correction_for_the_hole's_images_already_included_eV": 0.0}}, {"line": "Ta 4f7/2", "atom": "Ta5", "which_is": "surface Ta bonded to H and 10 Ta, and to C of the species", "atoms_like_it_with_itself": 2, "bond_lengths_ang": {"H": [2.3], "Ta": "2.74 to 3.33", "species C": [2.52]}, "height_over_the_clean_face's_outermost_heavy_atom_ang": 0.0, "binding_energy_eV": {"r²SCAN": 22.01, "RPBE": 21.98, "PBEsol": 21.99}, "shifts": [{"from": "the substrate's own line", "eV": {"r²SCAN": 0.44, "RPBE": 0.41, "PBEsol": 0.42}, "initial-state_part_in_r²SCAN_eV": 0.56, "final-state_part_in_r²SCAN_eV": -0.12}], "in_r²SCAN": {"bader_charge_without_and_with_the_hole_e": [0.08, -0.63], "correction_for_the_hole's_images_already_included_eV": 0.0}}, {"line": "Ta 4f7/2", "atom": "Ta6", "which_is": "surface Ta bonded to 10 Ta, and to N of the species", "atoms_like_it_with_itself": 1, "bond_lengths_ang": {"Ta": "2.76 to 3.44", "species N": [2.31]}, "height_over_the_clean_face's_outermost_heavy_atom_ang": 0.1, "binding_energy_eV": {"r²SCAN": 22.18, "RPBE": 22.14, "PBEsol": 22.14}, "shifts": [{"from": "the substrate's own line", "eV": {"r²SCAN": 0.62, "RPBE": 0.58, "PBEsol": 0.58}, "initial-state_part_in_r²SCAN_eV": 0.72, "final-state_part_in_r²SCAN_eV": -0.1}], "in_r²SCAN": {"bader_charge_without_and_with_the_hole_e": [0.14, -0.56], "correction_for_the_hole's_images_already_included_eV": 0.0}}, {"line": "Ta 4f7/2", "atom": "Ta7", "which_is": "surface Ta bonded to 10 Ta, and to C of the species", "atoms_like_it_with_itself": 3, "bond_lengths_ang": {"Ta": "2.73 to 3.33", "species C": [2.62]}, "height_over_the_clean_face's_outermost_heavy_atom_ang": 0.0, "binding_energy_eV": {"r²SCAN": 22.01, "RPBE": 21.98, "PBEsol": 21.98}, "shifts": [{"from": "the substrate's own line", "eV": {"r²SCAN": 0.44, "RPBE": 0.41, "PBEsol": 0.42}, "initial-state_part_in_r²SCAN_eV": 0.57, "final-state_part_in_r²SCAN_eV": -0.13}], "in_r²SCAN": {"bader_charge_without_and_with_the_hole_e": [0.04, -0.66], "correction_for_the_hole's_images_already_included_eV": 0.0}}], "agreement_of_the_functionals": {"shifts_whose_sign_they_agree_on": 6, "shifts_whose_sign_they_disagree_on": 0, "other_shifts_within_0.1_eV_of_zero_in_one_or_more": 1, "their_mean_span": "0.11 eV, or 20% of the shifts' mean size"}, "clean_face's_top_atoms'_binding_energies_in_r²SCAN_eV": ["Ta bonded to 10 Ta, 0.0 Å deep: 21.91", "Ta bonded to 14 Ta, 2.2 Å deep: 21.58"], "structure": {"about": "In Å, with z along the outward normal. The atoms with lines are numbered, and the rest of the species and the slab's nearest atoms follow.", "cell_ang": [[11.41, 0.0, 0.0], [-3.803, 10.757, 0.0], [0.0, 0.0, 20.0]], "atoms": ["N1 0.00 0.00 0.00", "C2 0.22 2.43 -0.27", "C3 0.82 1.16 -0.08", "Ta4 1.63 2.29 -2.15", "Ta5 4.58 2.22 -2.35", "Ta6 -0.36 -0.52 -2.22", "Ta7 2.66 -0.50 -2.36", "C 2.22 1.01 -0.27", "C 3.07 2.19 -0.33", "C 2.48 3.49 -0.26", "C 1.05 3.62 -0.33", "H -0.90 0.18 0.44", "H 0.46 -0.78 0.45", "H 2.72 0.04 -0.05", "H 4.14 2.06 -0.09", "H 3.11 4.37 -0.07", "H 0.58 4.59 -0.09", "H -0.86 2.58 -0.06", "Ta 0.58 5.06 -2.35", "Ta -1.35 2.34 -2.36", "Ta 3.54 5.00 -2.36", "Ta 3.52 -3.10 -2.34", "Ta 7.33 2.28 -2.34", "Ta 3.52 0.93 -4.57", "Ta -3.11 -0.41 -2.38", "Ta 0.66 -3.08 -2.38", "Ta 1.61 -1.76 -4.61", "Ta 5.42 3.62 -4.62", "Ta 5.50 -0.48 -2.35", "Ta -1.24 -1.77 -4.62", "Ta 0.66 0.92 -4.56", "Ta 2.57 3.62 -4.58", "Ta 4.47 -1.76 -4.60", "Ta 6.38 0.92 -4.60", "Ta -2.18 -3.09 -2.36", "Ta 6.31 4.94 -2.36", "Ta -2.18 0.92 -4.61", "Ta -0.29 3.62 -4.57"]}, "run_times": ["the ground state of a slab in VASP, in PBEsol and then RPBE and then r²SCAN (78 atoms): 1,643 s on 16 vCPUs (AMD EPYC).", "a core hole of a slab in VASP, in PBEsol and then RPBE and then r²SCAN, 7 runs (78 atoms): 1,800 to 2,332 s each on 16 vCPUs (AMD EPYC, Intel Xeon)."]}